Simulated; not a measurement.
{"formula": "Sc5Sn3", "space_group": "P6_3/mcm", "property": "relaxed structure and ground state", "method": {"name": "B3LYP", "program": "dft", "in_general": "The crystal is relaxed with density functional theory in a plane-wave PAW code, using B3LYP, a hybrid functional that was fitted to molecules, with a fifth of exact exchange, with spin. DFT starts from a learned potential's guess (PET-MAD or PET-OMat) where that lies near the starting structure, and from the starting structure too where the guess goes far. A few collinear magnetic orders are tried wherever a moment survives, and the relaxation keeps the starting symmetry unless such an order lowers it. All this is at 0 K, for perfectly ordered crystals, without zero-point energy, spin–orbit coupling, a Hubbard U or long-range dispersion forces. Here r²SCAN relaxes each crystal first and searches its magnetic orders. B3LYP then relaxes it again on a coarser k-mesh, and its energy is corrected to the usual mesh by the change that r²SCAN shows between the two. In HSE06, where we tested it, that leaves an error of about 2 meV per atom in an insulator, and up to 20 in a metal. Where both functionals give a crystal no moments and a gap of over 0.15 eV, and r²SCAN shows that the coarser mesh displaces its structure, that is corrected in the same way."}, "notes": ["B3LYP began from r²SCAN's result, and ran on a coarser k-mesh. Its energy is corrected to the usual mesh by the change that r²SCAN shows between the two, which in a metal leaves it uncertain by 5 to 20 meV per atom."], "structure": {"cell": {"a": 8.456, "c": 6.165}, "sites": [["Sc", "4d", "1/3", "2/3", 0], ["Sc", "6g", 0.2358, 0, 0.25], ["Sn", "6g", 0.6074, 0, 0.25]], "relaxed_in": "B3LYP", "starting_structure": "a measured one from the Crystallography Open Database", "before_relaxation": {"space_group": "P6_3/mcm", "cell": {"a": 8.35, "c": 6.055}, "sites": [["Sc", "4d", "1/3", "2/3", 0], ["Sc", "6g", 0.2376, 0, 0.25], ["Sn", "6g", 0.6049, 0, 0.25]]}}, "values": {"volume_Å3_per_atom": 23.86, "density_g_per_cm3": 5.05, "formation_energy_eV_per_atom": -0.666, "band_gap_eV": 0.0, "magnetic_order": "none"}, "measured": ["Measured at an unlisted temperature: a = 8.350 Å and c = 6.055 Å (Derkach et al., Zeitschrift für Kristallographie - New Crystal Structures 212, 290, 1997; COD 8104090). The relaxed volume is 4.4% larger. In the measured cell, the relaxed fractional coordinates put every atom within 0.03 Å of its measured place."], "notes_on_the_results": {"notes": ["Relaxed Sc₅Sn₃: space group P6_3/mcm, 16 atoms in the primitive cell, 23.86 Å³ per atom, 5.05 g/cm³", "Neighbours: Sc1 has 6 Sn at 3.03 Å and 8 Sc (2 at 3.08 and 6 at 3.65 Å). Sc2 has 5 Sn (2 at 2.89, 1 at 3.14 and 2 at 3.36 Å) and 10 Sc (2 at 3.45, 4 at 3.65 and 4 at 3.67 Å). Sn has 9 Sc at 2.89 to 3.36 Å. The shortest Sn–Sn distance is 3.58 Å.", "Formation energy: −0.666 eV per atom, from hcp Sc (space group P6_3/mmc, ferromagnetic in the lowest state that our search found in B3LYP, unlike the real metal) and grey Sn (space group Fd-3m).", "Magnetism: no moments. No lower state with moments came from a search in r²SCAN.", "r²SCAN had relaxed the crystal to 23.41 Å³ per atom.", "Band gap (B3LYP): none, so it is a metal."]}, "run_times": {"this_calculation": ["r²SCAN single point, 10 runs (16 atoms): from 7 s (36 k-points) to 85 s (150 k-points, spin-polarised, light settings) on 4 vCPUs, summing to 5.3 min.", "r²SCAN single point, 6 runs (16 atoms, spin-polarised): from 20 s to 67 s (both of those: 150 k-points, light settings) on 16 vCPUs, summing to 3.8 min.", "r²SCAN relaxation (16 atoms, 150 k-points, 5 steps): 12 s on 16 vCPUs (AMD EPYC).", "B3LYP relaxation (16 atoms, 36 k-points, 4 steps): 7.0 min on 16 vCPUs (AMD EPYC).", "Together these used 3.3 vCPU-hours."]}}